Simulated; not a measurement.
{"material": "amorphous Si₂N₂O", "defect": "O vacancy", "method": "These results are calculated by density functional theory, in the hybrid HSE06 unless a key names another functional. The film is modelled by 6 periodic cells, with no surface, which were chosen from 32 for a low energy, a wide gap and few dangling bonds. First the learned potential PET-MAD-S 1.6 quenched 1 from the melt at about 60 K/ps, with springs to keep hot anions from pairing; learned NEP potentials quenched 5 from the melt at about 4 K/ps and a chosen density, with springs against gas molecules, and the learned PET-MAD-S 1.6 annealed those. r²SCAN then aged each by keeping whichever of over 100 local disturbances lowered it, and r²SCAN+rVV10 relaxed it to zero stress. Plain r²SCAN then relaxed its atoms once more. Each site is a random O atom of a cell. The film only relaxes about the defect, and isn't melted or annealed with it. The search can move the defect by a bond or more, and to another place at each charge. Our plane-wave PAW DFT code relaxed each charge at fixed volume and spin, first in r²SCAN (500 eV) from distorted starts and from the neighbouring charges' structures, and then in HSE06 (450 eV) from the best of those, at the k-point (¼, ¼, ¼), with Γ too for the band edges. Spin–orbit coupling and zero-point motion are left out. Charged cells have Kumagai and Oba's correction, and vertical levels that of Gake et al., both in our own code, with the film's dielectric constants from perturbation theory in r²SCAN, at Γ in one to three of its cells.", "known_error": "In our tests, mostly on vacancies, H and main-group guests in oxides and nitrides, a site's thermodynamic level in HSE06 moved by 0.05 eV in VASP at the same structures (root mean square), by 0.2 in a cell four times as large, and by 0.2 with 60% more starts, which moved a mean of six sites by 0.1. Most hardly moved, and a few by 1 eV or more. Those starts moved HSE06's vertical levels by 0.4 eV, and formation energies in both HSE06 and r²SCAN by 0.2, apart from two sites in Si₃N₄. Where we compared them, HSE06's gaps of such cells lay from about 1.5 eV under measured ones (SiO₂ and AlN) to about 1 over (Nb₂O₅), so whether a level near an edge is in a real film's gap isn't settled.", "check_against_measurements": "We found no measured level of an identified defect in an amorphous nitride. In HSE06, eleven vertical levels in amorphous oxides were 0.9 eV from measured absorption, photoemission and detrapping energies (root mean square), which misses our bar of 0.6, though an absorption also has the attraction that these leave out. The error in a change was 1.2 eV, against 2.1 for predicting none. HSE06's thermodynamic levels in two silicate glasses failed against redox potentials in melts: under 80% of pairs were in order, and changes were worse than predicting none. A melt compensates each charge and these cells don't, and the errors follow the defect's charge, by about 1 eV for each unit.", "definitions": "A level is the Fermi level at which two relaxed charges are equal in energy, whatever barrier lies between them. A vertical level keeps the atoms of its first charge, and has no attraction between electron and hole. Each method's edges are its own highest filled and lowest empty levels of the same cell with nothing added. They can be tail states, and they and the film's own traps can lie on the miscoordinated atoms that a fast quench leaves. U is the level at which a charge gains an electron less that at which it loses one. It is given only at sites where every carrier is on or beside the defect, so its mean needn't be the difference of the mean levels. A carrier counts as spread if under about half of it lies in a sphere of 15 atoms' volume. So small a cell can't hold a shallow, hydrogen-like state. A state with no unpaired electron is spin-restricted. Each method has its own state of each charge, which is the lowest that it found, except that one with a spread carrier has to be 0.7 eV lower to count, and one with a carrier trapped elsewhere 0.5 eV. Charges that weren't tried can be lower, as the film itself can trap further carriers. A bond is any contact within 0.45 Å of the covalent radii's sum that no third atom bridges at over 80°. Formation energies have the Fermi level at the method's own valence edge, and exchange atoms with O₂ molecules. They leave out what the glass itself gained, where undoing the defect shows a gain. That as first relaxed is of the vacancy where it was made, with no search. An atom's spin or share is that in its Voronoi cell.", "charges_tried": ["+2", "+1", "0", "−1", "−2"], "site": "12 of 12", "place_angstrom": [4.33, 0.14, 7.2], "bonds_of_the_O_that_was_there_in_r2scan": "Si at 1.61, Si at 1.62 Å", "the_host_cells_atoms_by_number_of_bonds_in_r2scan": {"N": {"3": 44}, "O": {"2": 20, "3": 2}, "Si": {"4": 42, "5": 2}}, "structure_before_relaxing_made_from_the_r2scan_host": {"lattice_angstrom": [[10.602, 0.083, -0.054], [0.084, 11.062, -0.032], [-0.054, -0.032, 10.816]], "positions_angstrom": {"N1": [1.18, 4.73, 6.43], "N2": [1.58, 5.72, 3.87], "N3": [7.95, 3.45, 2.6], "N4": [6.39, 2.63, 0.89], "N5": [0.71, 10.54, 4.69], "N6": [7.68, 6.04, 6.36], "N7": [5.09, 1.87, 3.32], "N8": [0.5, 0.35, 10.41], "N9": [1.75, 10.67, 7.6], "N10": [3.73, 3.99, 5.15], "N11": [10.57, 3.55, 3.62], "N12": [10.17, 7.51, 6.52], "N13": [0.47, 1.92, 6.33], "N14": [1.13, 6.64, 10.46], "N15": [5.77, 1.3, 9.47], "N16": [9.42, 2.08, 1.14], "N17": [5.32, 9.5, 9.59], "N18": [10.58, 5.58, 1.64], "N19": [3.13, 9.51, 5.32], "N20": [6.38, 7.42, 2.72], "N21": [7.07, 0.59, 7.64], "N22": [2.62, 10.17, 10.61], "N23": [6.09, 7.38, 8.45], "N24": [8.04, 8.15, 4.47], "N25": [5.72, 9.97, 3.44], "N26": [0.22, 8.9, 9.09], "N27": [7.38, 8.5, 0.16], "N28": [8.34, 10.9, 10.56], "N29": [8.08, 9.09, 7.98], "N30": [3.73, 8.57, 7.42], "N31": [8.54, 4.3, 10.58], "N32": [3.04, 10.73, 2.77], "N33": [9.77, 10.49, 6.89], "N34": [2.86, 6.34, 1.61], "N35": [1.71, 4.02, 0.22], "N36": [4.87, 0.29, 1.04], "N37": [4.46, 8.61, 1.33], "N38": [9.27, 6.07, 4.09], "N39": [8.59, 10.11, 2.65], "N40": [3.58, 7.42, 9.87], "N41": [3.68, 2.65, 10.72], "N42": [8.71, 1.93, 9.42], "N43": [9.44, 1.37, 3.97], "N44": [8.12, 6.32, 1.61], "O45": [0.46, 10.69, 2.09], "O46": [4.87, 2.58, 7.28], "O47": [5.35, 7.4, 5.78], "O48": [2.03, 2.79, 8.4], "O49": [5.41, 4.29, 3.02], "O50": [7.57, 10.56, 5.29], "O51": [3.0, 5.02, 9.05], "O52": [5.16, 5.25, 7.16], "O53": [7.67, 3.92, 7.96], "O54": [6.46, 3.69, 5.6], "O55": [5.51, 6.3, 0.45], "O56": [1.63, 7.01, 8.02], "O57": [2.65, 6.65, 5.86], "O58": [9.03, 3.58, 5.77], "O59": [1.61, 8.43, 3.27], "O60": [1.81, 1.58, 1.53], "O61": [2.93, 3.52, 2.62], "O62": [3.9, 7.56, 3.81], "O63": [10.26, 3.92, 8.35], "O64": [10.0, 8.79, 0.72], "O65": [9.3, 6.73, 10.06], "Si66": [0.99, 6.46, 6.71], "Si67": [0.83, 3.27, 7.41], "Si68": [1.46, 5.56, 0.87], "Si69": [4.6, 0.22, 2.77], "Si70": [0.49, 0.11, 6.39], "Si71": [4.19, 3.35, 3.59], "Si72": [10.58, 5.25, 3.33], "Si73": [7.97, 6.9, 3.22], "Si74": [5.02, 3.87, 6.34], "Si75": [5.09, 8.48, 2.91], "Si76": [1.33, 10.3, 9.33], "Si77": [4.08, 7.1, 0.64], "Si78": [2.56, 2.9, 1.18], "Si79": [10.09, 2.6, 5.0], "Si80": [8.82, 3.58, 9.04], "Si81": [7.42, 0.81, 9.34], "Si82": [8.55, 9.61, 0.88], "Si83": [2.66, 3.58, 9.68], "Si84": [7.76, 4.31, 6.38], "Si85": [2.15, 9.88, 3.95], "Si86": [10.47, 7.86, 10.28], "Si87": [4.6, 8.18, 8.77], "Si88": [8.03, 3.11, 0.84], "Si89": [3.24, 10.12, 6.94], "Si90": [9.8, 8.94, 7.67], "Si91": [5.43, 1.14, 7.81], "Si92": [4.38, 9.95, 0.17], "Si93": [2.38, 5.04, 5.22], "Si94": [8.05, 10.49, 6.83], "Si95": [1.72, 11.09, 1.07], "Si96": [9.41, 2.57, 2.75], "Si97": [3.81, 7.97, 5.78], "Si98": [6.9, 8.67, 9.28], "Si99": [6.31, 2.99, 2.57], "Si100": [2.34, 6.48, 9.31], "Si101": [8.84, 7.02, 5.48], "Si102": [10.1, 10.91, 3.35], "Si103": [6.14, 6.57, 6.96], "Si104": [2.43, 7.05, 3.11], "Si105": [5.16, 1.74, 0.12], "Si106": [7.42, 9.69, 3.92], "Si107": [9.22, 5.72, 0.52], "Si108": [6.75, 7.16, 1.07], "Si109": [9.57, 1.02, 10.62]}}, "gap_in_hse06_ev": 4.62, "gap_in_r2scan_ev": 3.67, "levels": [{"charges": "+2/+1", "above_valence_edge_in_hse06_ev": 0.47, "below_conduction_edge_in_hse06_ev": 4.15, "above_valence_edge_in_r2scan_ev": -0.39, "notes_on_hse06": ["Here a carrier lies mainly on the film's atoms beyond the defect's first neighbours at charge +1, in a trap that the film has anyway or that the defect made, or the defect has moved."]}, {"charges": "+1/0", "above_valence_edge_in_hse06_ev": 1.09, "below_conduction_edge_in_hse06_ev": 3.53, "above_valence_edge_in_r2scan_ev": 0.52, "notes_on_hse06": ["Here a carrier lies mainly on the film's atoms beyond the defect's first neighbours at charge +1, in a trap that the film has anyway or that the defect made, or the defect has moved."]}, {"charges": "0/−1", "above_valence_edge_in_hse06_ev": 3.48, "below_conduction_edge_in_hse06_ev": 1.14, "above_valence_edge_in_r2scan_ev": 2.72, "notes_on_hse06": ["Here a carrier lies mainly on the film's atoms beyond the defect's first neighbours at charge −1, in a trap that the film has anyway or that the defect made, or the defect has moved."]}, {"charges": "−1/−2", "above_valence_edge_in_hse06_ev": 3.89, "below_conduction_edge_in_hse06_ev": 0.73, "above_valence_edge_in_r2scan_ev": 3.28, "notes_on_hse06": ["Here a carrier lies mainly on the film's atoms beyond the defect's first neighbours at charge −1 and −2, in a trap that the film has anyway or that the defect made, or the defect has moved."]}], "neutral_formation_energy_as_first_relaxed_in_hse06_ev": 5.62, "neutral_formation_energy_as_first_relaxed_in_r2scan_ev": 5.76, "states_in_hse06": [{"charge": "+2", "unpaired_electrons": 0, "lowest_of_the_charges_tried_at_fermi_levels": "below 0.47 eV", "formation_energy_in_hse06_ev": 4.05, "formation_energy_in_r2scan_ev": 5.64, "correction_included_in_hse06_ev": 0.79, "new_bonds_between_anions": ["N19–N32 at 1.50 Å"], "shortest_new_or_shortened_unbridged_contacts_between_the_films_cations": ["Si89–Si91 at 2.55 Å"], "other_minima": [{"uncorrected_energy_over_this_in_hse06_ev": 0.21, "unpaired_electrons": 0}], "unpaired_electrons_tried_in_either_method": [0], "starts": {"HSE06": 2, "r²SCAN": 11}, "largest_force_ev_per_angstrom": 0.022, "relaxed_positions_of_atoms_that_moved_over_0.15_angstrom": {"N7": [5.19, 1.88, 3.44], "N8": [0.35, 0.33, 10.3], "N15": [5.59, 1.22, 9.5], "N19": [3.49, 9.88, 5.19], "N21": [6.88, 0.46, 7.66], "N25": [5.89, 9.94, 3.43], "N30": [3.77, 8.8, 7.3], "N32": [3.4, 10.56, 3.86], "N36": [4.67, 0.3, 1.23], "N42": [8.51, 1.95, 9.44], "O45": [0.85, 10.57, 2.3], "O46": [4.76, 2.44, 7.19], "O51": [3.05, 5.05, 9.19], "O57": [2.62, 6.78, 5.8], "O60": [1.91, 1.43, 1.57], "O61": [2.93, 3.38, 2.71], "Si69": [4.78, 0.22, 3.01], "Si81": [7.24, 0.78, 9.34], "Si85": [1.81, 9.97, 3.69], "Si89": [3.47, 10.45, 6.95], "Si91": [5.2, 0.97, 7.82], "Si95": [1.54, 11.18, 0.77], "Si97": [3.88, 8.13, 5.68], "Si109": [9.41, 1.01, 10.56]}}, {"charge": "+1", "unpaired_electrons": 1, "carriers": "some trapped elsewhere in the film", "lowest_of_the_charges_tried_at_fermi_levels": "above 0.47 eV and below 1.09 eV", "formation_energy_in_hse06_ev": 4.52, "formation_energy_in_r2scan_ev": 5.25, "correction_included_in_hse06_ev": 0.19, "shortest_new_or_shortened_unbridged_contacts_between_the_films_cations": ["Si89–Si91 at 2.62 Å"], "atoms_with_most_spin": [{"atom": "N32", "spin": 0.78, "from_where_the_vacancy_was_made_angstrom": 4.0, "bonds": "Si at 1.70, Si at 1.72 Å"}, {"atom": "N19", "spin": 0.11, "from_where_the_vacancy_was_made_angstrom": 2.7, "bonds": "Si at 1.72, Si at 1.75, Si at 1.78 Å"}], "other_minima": [{"uncorrected_energy_over_this_in_hse06_ev": 2.9, "unpaired_electrons": 1, "carriers": "on or beside the defect"}], "unpaired_electrons_tried_in_either_method": [1], "starts": {"HSE06": 3, "r²SCAN": 21}, "largest_force_ev_per_angstrom": 0.02, "relaxed_positions_of_atoms_that_moved_over_0.15_angstrom": {"N7": [5.23, 1.93, 3.34], "N8": [0.37, 0.37, 10.23], "N15": [5.61, 1.24, 9.43], "N21": [6.89, 0.41, 7.64], "N32": [3.3, 10.92, 3.31], "N42": [8.52, 1.94, 9.41], "O46": [4.75, 2.35, 7.1], "O52": [5.18, 5.11, 7.23], "O60": [1.96, 1.44, 1.51], "Si69": [4.8, 0.3, 2.85], "Si81": [7.25, 0.77, 9.31], "Si89": [3.41, 10.27, 7.02], "Si91": [5.19, 0.9, 7.77], "Si95": [1.49, 11.18, 0.77], "Si109": [9.43, 1.01, 10.53]}}, {"charge": "0", "unpaired_electrons": 0, "carriers": "on or beside the defect", "lowest_of_the_charges_tried_at_fermi_levels": "above 1.09 eV and below 3.48 eV", "formation_energy_in_hse06_ev": 5.62, "formation_energy_in_r2scan_ev": 5.76, "shortest_new_or_shortened_unbridged_contacts_between_the_films_cations": ["Si89–Si91 at 2.65 Å"], "unpaired_electrons_tried_in_either_method": [0, 2], "starts": {"HSE06": 1, "r²SCAN": 21}, "largest_force_ev_per_angstrom": 0.031, "relaxed_positions_of_atoms_that_moved_over_0.15_angstrom": {"N19": [3.24, 9.62, 5.36], "N21": [6.93, 0.42, 7.65], "O46": [4.76, 2.34, 7.09], "O52": [5.18, 5.11, 7.21], "Si89": [3.4, 10.28, 7.01], "Si91": [5.23, 0.89, 7.77]}}, {"charge": "−1", "unpaired_electrons": 1, "carriers": "some trapped elsewhere in the film", "lowest_of_the_charges_tried_at_fermi_levels": "above 3.48 eV and below 3.89 eV", "formation_energy_in_hse06_ev": 9.1, "formation_energy_in_r2scan_ev": 8.49, "correction_included_in_hse06_ev": 0.33, "atoms_with_most_spin": [{"atom": "Si66", "spin": 0.56, "from_where_the_vacancy_was_made_angstrom": 6.0, "bonds": "O at 1.60, N at 1.74, N at 1.85 Å"}, {"atom": "N12", "spin": 0.1, "from_where_the_vacancy_was_made_angstrom": 6.4, "bonds": "Si at 1.73, Si at 1.74, Si at 1.77 Å"}], "other_minima": [{"uncorrected_energy_over_this_in_hse06_ev": 0.95, "unpaired_electrons": 1, "carriers": "on or beside the defect"}], "unpaired_electrons_tried_in_either_method": [1], "starts": {"HSE06": 3, "r²SCAN": 21}, "largest_force_ev_per_angstrom": 0.039, "relaxed_positions_of_atoms_that_moved_over_0.15_angstrom": {"N12": [9.91, 7.5, 6.73], "N19": [3.27, 9.58, 5.35], "O46": [4.73, 2.39, 7.18], "O47": [5.49, 7.49, 5.84], "O57": [3.13, 6.54, 5.83], "Si66": [0.77, 6.5, 6.62], "Si89": [3.4, 10.25, 6.99], "Si91": [5.22, 0.92, 7.79], "Si93": [2.46, 5.13, 5.31]}}, {"charge": "−2", "unpaired_electrons": 0, "carriers": "some trapped elsewhere in the film", "lowest_of_the_charges_tried_at_fermi_levels": "above 3.89 eV", "formation_energy_in_hse06_ev": 12.99, "formation_energy_in_r2scan_ev": 11.77, "correction_included_in_hse06_ev": 1.2, "trapped_pairs": [{"what": "a pair of electrons", "mainly_on": [{"atom": "Si66", "share": 0.47, "from_where_the_vacancy_was_made_angstrom": 5.3, "bonds": "O at 1.63, N at 1.75 Å"}, {"atom": "N12", "share": 0.13, "from_where_the_vacancy_was_made_angstrom": 6.3, "bonds": "Si at 1.72, Si at 1.72, Si at 1.75 Å"}]}], "unpaired_electrons_tried_in_either_method": [0], "starts": {"HSE06": 1, "r²SCAN": 20}, "largest_force_ev_per_angstrom": 0.015, "relaxed_positions_of_atoms_that_moved_over_0.15_angstrom": {"N1": [1.27, 4.41, 6.34], "N12": [9.83, 7.66, 6.73], "N15": [5.61, 1.23, 9.44], "N21": [6.9, 0.58, 7.61], "N29": [7.94, 9.23, 8.09], "N32": [3.1, 10.78, 2.91], "N42": [8.55, 1.94, 9.47], "O46": [4.73, 2.4, 7.17], "O47": [5.5, 7.5, 5.87], "O48": [2.04, 2.66, 8.49], "O52": [5.24, 5.13, 7.2], "O56": [1.52, 6.96, 7.84], "O57": [3.22, 6.43, 5.9], "O63": [10.32, 3.72, 8.37], "Si66": [0.91, 7.33, 6.37], "Si81": [7.27, 0.8, 9.32], "Si89": [3.37, 10.2, 6.99], "Si90": [9.62, 9.01, 7.78], "Si91": [5.18, 0.94, 7.78], "Si93": [2.43, 5.06, 5.38], "Si95": [1.58, 11.15, 0.93], "Si100": [2.22, 6.47, 9.16]}}]}